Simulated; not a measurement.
{"formula": "CaZnIrO5", "space_group": "C2/c", "property": "magnetic ground state among collinear orders", "method": {"name": "r²SCAN", "program": "dft", "known_error": "On insulators without a U in our tests, it told rightly whether a magnet has a net moment or is an antiferromagnet in 124 of 135, missed measured ordered moments by 0.4 μB on average, and gave an order to 9 of 22 that really have none. Its competing phases and elements may have used any of our builds. Put on one zero, their energies agreed within 0.13 meV per atom in nine of ten, but about one magnetic run in fifty ended in another state."}, "notes": ["The moments are spins alone, and a site's is that within a sphere whose radius is about 0.4 of its atom's shortest bond. That holds only a third to three quarters of a 4d or 5d ion's spin.", "A label such as O2 counts that element's sites, in the structure's order.", "The values with spin–orbit coupling rest on a further run, with no atom moved and the spins started along c. All the others leave it out.", "The ground state's band edges weren't searched for again with spin–orbit coupling, so its gap with that may be too wide. The ground state's two gaps alone don't show whether spin–orbit coupling has inverted the bands.", "With spin–orbit coupling a gap in r²SCAN is usually too narrow, unless the bands are inverted, so it needn't be nearer the real one than the gap without.", "The magnetic orders were compared without spin–orbit coupling, which is strong on Ir, and can change which is lowest."], "caution": "Some of these results are doubtful; see the notes after them.", "structure": {"cell": {"a": 6.428, "b": 9.24, "c": 7.143, "beta": 111.55}, "sites": [["Ca", "4e", 0, 0.3434, 0.25], ["Zn", "4e", 0, 0.6863, 0.25], ["Ir", "4a", 0, 0, 0], ["O", "4e", 0, 0.0808, 0.25], ["O", "8f", 0.1131, 0.1871, 0.6022], ["O", "8f", 0.1946, 0.4453, 0.9433]], "relaxed_in": "r²SCAN", "starting_structure": "a calculated one from the Alexandria database"}, "values": {"magnetic_order": "antiferromagnetic", "kind_of_order_is_decided_in_this_method": true, "net_moment_μB_per_formula_unit": 0.0, "site_moments_μB": {"Ir": [1.03, -1.03], "O2": [0.2, -0.2], "O3": [0.19, -0.19]}, "with_spin_orbit": {"sizes_of_spin_moments_μB": {"Ir": 0.96, "O": {"from": 0.01, "to": 0.19}}}, "without_it_on_the_same_k_points": {"sizes_of_spin_moments_μB": {"Ir": 1.03, "O": {"from": 0.0, "to": 0.2}}}, "list_of_orders": [{"order": "the ground state's order (spins opposed in all of the Ir–Ir pairs at 3.60 Å and all at 5.64 Å)", "energy_meV_per_magnetic_atom": -65}, {"order": "spins opposed in half of the Ir–Ir pairs at 3.60 Å and all at 5.64 Å", "energy_meV_per_magnetic_atom": -54}, {"order": "spins opposed in all of the Ir–Ir pairs at 3.60 Å and half at 5.64 Å", "energy_meV_per_magnetic_atom": -49}, {"order": "spins opposed in half of the Ir–Ir pairs at 3.60 Å and half at 5.64 Å", "energy_meV_per_magnetic_atom": -40}, {"order": "parallel spins", "energy_meV_per_magnetic_atom": 0}]}, "ground_state": {"method": "r²SCAN", "program": "dft", "energy_above_hull_meV_per_atom": 42}, "notes_on_the_results": {"notes": ["By their coarse meshes of k-points, the list's energies can be several meV off.", "Spins are opposed in all of the Ir–Ir pairs at 3.57 Å. The spins form alternating (1 0 −1) layers, 2.8 Å apart.", "This is the lowest state found from 15 collinear starts. The list's distances and energies, per Ir, are from rougher runs with fewer k-points, on the structure relaxed from parallel spins. With the two compared states relaxed and with the full k-points, this state lies 71 meV per Ir below parallel spins. The list leaves out further states, from −39 up. In the list, the state at 0 is a metal.", "Without a U, the gap in r²SCAN of a compound with moments on an open d shell can be several times too narrow."]}}